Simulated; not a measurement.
{"material": "amorphous SiO₂/largely crystalline HfO₂ with an oxide layer of Sc", "family": "dipole layers between amorphous silica and largely crystalline hafnia", "design": {"dopant": "Sc", "codopant": null, "share": 50}, "added_cations_1e14_per_cm2": {"Sc": 7.26}, "method": "Learned potentials made this structure. NEP89 quenched the two films, and PET-MAD relaxed them, and then, with every mass set to 25 u, melted the middle of the stack at 5000 K, held it at 3200 K for 4.5 ps, cooled it to 1400 K in 9 ps and then to 100 K, and relaxed it. r²SCAN at 500 eV (PAW, Γ point, dipole correction) then relaxed it for up to 12 steps, towards 0.12 eV/Å. Atoms tagged 0 stayed where the potentials put them, and those tagged 2 moved as one body. The undoped stacks' and crystalline oxides' values were calculated beforehand in the DFT code, with the same PAW files. A threshold shift is the vacuum step of a blank, which is the same stack with a layer of HfO₂, less this stack's.", "check_against_measurements": "This method missed its check: for six elements, differences between mean shifts were 0.32 V off, where 0.25 was allowed and predicting no change gives 0.44. That supports a large change's direction, and not its size. The other quantities are unchecked. Measured with Sc alone, in other stacks: −0.05 V for a whole film of its oxide, with fixed charge taken out (Adachi et al., ECS Transactions 11(4), 157, 2007).", "limits": "There is no silicon channel, gate metal or fixed charge, and the layer was put at the interface by hand. The potentials have no explicit long-range electrostatics. PET-MAD's energies favour large dipoles more than r²SCAN's do, so it probably exaggerates differences between layers. The slab's free faces can set its gap. The melt's height is fixed by an assumed volume for each oxide, which the added thickness mostly repeats.", "note": "This is one small glass. Its step scatters from glass to glass by 0.6 to 1.2 V, depending on the layer, so only the mean of many is a prediction. A state's shares are as the DFT code divides it among the atoms, and another division would give other shares.", "zero_of_the_shifts": "The blank only adds HfO₂ to HfO₂, which should shift nothing, yet its vacuum step lies 0.26 ± 0.05 V from that of the stack with no layer, for an unknown cause. So the zero of these shifts is unsure by about that much, and those from the blank were mostly more negative than the measured ones. This layer's mean shift is negative from the blank and positive from the stack with no layer, so the calculation doesn't show which way it moves a threshold.", "threshold_shift_of_all_cells_V": {"mean": -0.062, "standard_error": 0.065, "cells": 127, "mean_from_the_stack_with_no_layer": 0.209}, "r2SCAN": {"vacuum_step_hafnia_less_silica_eV": -2.338, "slab_gap_eV": 3.771, "highest_filled_state_shares": {"O": 0.95, "Si": 0.02, "Hf": 0.01, "Sc": 0.01}, "lowest_empty_state_shares": {"O": 0.39, "Si": 0.0, "Hf": 0.61, "Sc": 0.0}, "threshold_shift_V": 0.432, "largest_force_left_eV_per_angstrom": 0.103, "dopants": {"Sc": {"effective_coordination_number": 5.09, "oxygen_bond_angstrom": 2.087, "share_of_its_oxygens_on_Si": 0.52, "share_of_its_oxygens_on_Hf": 0.55}}, "Si_O_Si_bridges": 40, "oxygens_on_one_Si": 16, "O_O_bonds": 0}, "structure_from_the_learned_potentials": {"cell_angstrom": [10.5, 10.5, 29.0], "elements": "O O O O O Si O Si O O O O Si O Si O Si O Si O O O O Si O Si Si Si O Si O O O Si O Si Si O Si Si O O Si O O Si O Si O O O O O O O Si Si O O O O Si O O O O O O Si O O Si O Hf O O O O Hf Hf O O Hf O O Hf O O Hf O Hf O O O O O Hf O Hf O O O O O O O Hf O O O Hf Hf Hf O O Hf O Hf Hf O O O Hf Hf Hf O O O O O O Hf Hf Hf O O Hf O O O O O O Hf O Sc O O O Sc O Sc O Sc O O Sc Sc O O O Sc Sc O", "tags": "00010111010101100110000000010110111000000010110111001100010111111011110112222121121122112121222212112222122121122112121222111122211211121111121211111111111111111111", "positions_angstrom": [[1.98, 3.914, 8.083], [7.871, 2.614, 8.201], [5.545, 5.747, 6.705], [4.828, 7.759, 10.21], [4.013, 0.08, 6.125], [1.076, 1.096, 12.223], [3.358, 4.9, 10.587], [1.337, 9.658, 14.158], [9.98, 6.447, 5.323], [7.77, 2.395, 13.388], [4.756, 4.007, 8.472], [6.331, 1.068, 11.211], [0.583, 4.335, 8.812], [7.02, 9.352, 10.061], [3.616, 8.25, 11.166], [0.914, 9.46, 9.062], [7.845, 2.907, 6.586], [2.059, 1.705, 13.386], [2.071, 10.483, 9.669], [8.814, 4.104, 6.065], [8.344, 1.584, 5.75], [6.611, 7.559, 8.382], [1.002, 4.284, 5.669], [5.262, 9.753, 6.741], [1.362, 9.98, 6.549], [8.335, 0.04, 6.273], [10.143, 5.045, 6.164], [9.336, 4.506, 14.784], [5.351, 8.254, 6.117], [3.344, 4.201, 16.461], [9.876, 3.13, 15.427], [2.798, 0.661, 8.376], [9.402, 4.398, 13.16], [7.62, 0.074, 10.885], [0.829, 8.218, 14.693], [9.176, 7.733, 5.962], [5.084, 4.227, 6.903], [10.095, 8.07, 7.258], [2.203, 3.553, 6.495], [0.196, 9.522, 7.614], [6.27, 3.27, 6.335], [4.989, 9.603, 8.328], [5.213, 2.199, 11.552], [9.394, 0.018, 7.528], [8.711, 0.885, 10.008], [4.387, 3.817, 10.036], [2.123, 1.965, 6.19], [2.036, 5.637, 11.195], [10.172, 5.739, 15.451], [5.676, 3.722, 11.1], [6.756, 10.362, 6.612], [8.835, 9.25, 5.344], [2.369, 7.231, 11.051], [3.757, 0.309, 18.608], [10.26, 2.956, 8.985], [2.582, 0.539, 6.777], [6.294, 7.138, 6.835], [3.126, 9.678, 10.576], [7.734, 7.048, 6.154], [2.281, 1.27, 16.45], [8.532, 3.27, 10.894], [8.948, 2.995, 12.454], [1.658, 5.389, 12.725], [1.042, 9.986, 12.599], [1.41, 1.112, 10.643], [10.331, 5.324, 7.766], [3.959, 2.258, 10.485], [0.843, 5.127, 10.191], [8.825, 2.436, 9.52], [4.953, 1.804, 13.114], [3.7, 4.014, 6.087], [5.831, 8.604, 9.3], [7.847, 4.881, 15.316], [1.8, 7.436, 22.149], [5.297, 0.753, 23.677], [0.049, 1.066, 21.85], [5.296, 3.56, 23.615], [6.502, 10.394, 18.29], [8.8, 2.186, 22.144], [1.764, 1.095, 18.361], [2.924, 9.898, 14.593], [1.797, 0.753, 23.672], [0.063, 3.67, 19.584], [7.254, 7.692, 18.036], [5.301, 8.813, 23.623], [5.301, 7.437, 22.154], [7.217, 2.588, 17.891], [5.875, 9.945, 14.804], [3.55, 10.102, 23.248], [1.701, 7.621, 20.014], [0.051, 10.104, 23.247], [5.342, 7.799, 16.333], [3.549, 1.068, 21.857], [8.8, 6.001, 23.674], [5.295, 6.0, 23.677], [7.054, 8.845, 21.672], [8.847, 1.103, 18.151], [0.049, 6.32, 21.855], [7.199, 8.896, 19.606], [5.25, 8.046, 19.767], [1.798, 6.0, 23.67], [3.549, 6.32, 21.854], [1.796, 3.56, 23.61], [7.049, 6.321, 21.862], [2.094, 5.257, 16.579], [3.543, 3.59, 21.66], [0.047, 4.849, 23.239], [10.428, 7.574, 17.805], [0.049, 8.84, 21.669], [9.087, 4.91, 19.058], [5.283, 1.491, 18.111], [3.546, 4.85, 23.241], [5.298, 2.186, 22.148], [8.755, 2.463, 20.018], [1.596, 4.951, 19.416], [7.051, 10.103, 23.253], [5.254, 2.499, 19.879], [1.798, 2.185, 22.141], [4.321, 8.434, 14.579], [1.803, 8.811, 23.618], [8.798, 3.562, 23.613], [0.044, 3.591, 21.656], [3.67, 4.206, 19.657], [5.471, 6.504, 17.896], [10.489, 8.909, 19.522], [8.832, 7.743, 20.11], [7.048, 3.594, 21.662], [7.05, 1.071, 21.863], [8.801, 8.812, 23.626], [3.514, 3.253, 17.864], [5.298, 2.018, 16.14], [7.048, 4.851, 23.246], [7.296, 3.988, 19.452], [3.328, 8.999, 19.492], [8.453, 0.077, 16.493], [8.804, 0.754, 23.674], [1.773, 6.575, 18.114], [0.142, 10.279, 17.887], [1.87, 2.434, 19.982], [3.666, 6.007, 18.654], [0.033, 2.316, 18.065], [3.558, 8.844, 21.667], [1.656, 10.143, 19.843], [8.801, 7.439, 22.154], [4.822, 4.923, 16.417], [3.771, 1.47, 14.77], [2.782, 8.27, 17.762], [8.46, 7.994, 15.817], [8.804, 10.221, 19.605], [6.511, 3.775, 16.205], [3.285, 6.852, 14.748], [6.812, 0.691, 13.469], [2.967, 3.338, 15.158], [1.508, 6.222, 14.491], [10.214, 1.947, 12.475], [0.342, 0.151, 14.995], [8.694, 6.375, 16.946], [6.928, 9.156, 16.373], [5.572, 5.049, 19.72], [8.042, 10.152, 12.366], [7.01, 5.183, 17.653], [10.026, 9.178, 16.183], [0.984, 2.102, 15.135], [4.3, 8.419, 12.611]]}, "structure_after_r2SCAN": {"cell_angstrom": [10.5, 10.5, 29.0], "elements": "O O O O O Si O Si O O O O Si O Si O Si O Si O O O O Si O Si Si Si O Si O O O Si O Si Si O Si Si O O Si O O Si O Si O O O O O O O Si Si O O O O Si O O O O O O Si O O Si O Hf O O O O Hf Hf O O Hf O O Hf O O Hf O Hf O O O O O Hf O Hf O O O O O O O Hf O O O Hf Hf Hf O O Hf O Hf Hf O O O Hf Hf Hf O O O O O O Hf Hf Hf O O Hf O O O O O O Hf O Sc O O O Sc O Sc O Sc O O Sc Sc O O O Sc Sc O", "tags": "00010111010101100110000000010110111000000010110111001100010111111011110112222121121122112121222212112222122121122112121222111122211211121111121211111111111111111111", "positions_angstrom": [[1.98, 3.914, 8.083], [7.871, 2.614, 8.201], [5.545, 5.747, 6.705], [4.758, 7.759, 10.152], [4.013, 0.08, 6.125], [0.944, 1.208, 12.085], [3.337, 4.943, 10.598], [1.056, 9.801, 14.02], [9.98, 6.447, 5.323], [7.664, 2.519, 13.305], [4.756, 4.007, 8.472], [6.257, 1.087, 11.216], [0.583, 4.335, 8.812], [6.975, 9.351, 10.118], [3.581, 8.279, 11.129], [0.914, 9.46, 9.062], [7.845, 2.907, 6.586], [1.971, 1.778, 13.217], [2.039, 10.512, 9.651], [8.814, 4.104, 6.065], [8.344, 1.584, 5.75], [6.611, 7.559, 8.382], [1.002, 4.284, 5.669], [5.262, 9.753, 6.741], [1.362, 9.98, 6.549], [8.335, 0.04, 6.273], [10.143, 5.045, 6.164], [9.078, 4.681, 14.68], [5.351, 8.254, 6.117], [3.022, 4.395, 16.258], [9.673, 3.33, 15.32], [2.798, 0.661, 8.376], [9.215, 4.581, 13.059], [7.56, 0.097, 10.92], [0.495, 8.385, 14.565], [9.176, 7.733, 5.962], [5.084, 4.227, 6.903], [10.095, 8.07, 7.258], [2.203, 3.553, 6.495], [0.196, 9.522, 7.614], [6.27, 3.27, 6.335], [4.989, 9.603, 8.328], [5.158, 2.246, 11.512], [9.394, 0.018, 7.528], [8.666, 0.918, 10.062], [4.348, 3.856, 10.02], [2.123, 1.965, 6.19], [1.995, 5.654, 11.189], [9.86, 5.947, 15.355], [5.641, 3.756, 11.073], [6.756, 10.362, 6.612], [8.835, 9.25, 5.344], [2.333, 7.254, 11.103], [3.422, 0.544, 18.451], [10.26, 2.956, 8.985], [2.582, 0.539, 6.777], [6.294, 7.138, 6.835], [3.063, 9.724, 10.606], [7.734, 7.048, 6.154], [1.977, 1.453, 16.268], [8.452, 3.357, 10.812], [8.828, 3.143, 12.378], [1.528, 5.367, 12.688], [0.793, 10.111, 12.454], [1.33, 1.195, 10.528], [10.331, 5.324, 7.766], [3.906, 2.299, 10.453], [0.822, 5.149, 10.174], [8.813, 2.45, 9.507], [4.87, 1.923, 13.076], [3.7, 4.014, 6.087], [5.821, 8.6, 9.298], [7.572, 5.033, 15.158], [1.445, 7.728, 21.953], [4.943, 1.045, 23.481], [-0.305, 1.358, 21.654], [4.942, 3.852, 23.418], [6.152, 10.619, 18.096], [8.446, 2.478, 21.948], [1.414, 1.331, 18.154], [2.641, 10.01, 14.445], [1.443, 1.045, 23.476], [-0.292, 3.916, 19.386], [6.91, 7.903, 17.891], [4.946, 9.105, 23.427], [4.946, 7.729, 21.957], [6.88, 2.812, 17.704], [5.509, 10.193, 14.749], [3.196, 10.394, 23.052], [1.352, 7.877, 19.805], [-0.303, 10.396, 23.05], [5.046, 7.96, 16.176], [3.194, 1.36, 21.66], [8.445, 6.293, 23.478], [4.94, 6.292, 23.48], [6.699, 9.137, 21.475], [8.506, 1.343, 17.914], [-0.305, 6.612, 21.658], [6.846, 9.143, 19.418], [4.896, 8.293, 19.609], [1.443, 6.292, 23.474], [3.194, 6.612, 21.658], [1.441, 3.852, 23.413], [6.694, 6.613, 21.665], [1.786, 5.464, 16.385], [3.188, 3.882, 21.463], [-0.308, 5.141, 23.043], [10.078, 7.822, 17.617], [-0.306, 9.132, 21.472], [8.744, 5.16, 18.851], [4.934, 1.725, 17.946], [3.191, 5.142, 23.044], [4.944, 2.478, 21.951], [8.405, 2.727, 19.832], [1.224, 5.21, 19.192], [6.696, 10.395, 23.056], [4.928, 2.739, 19.704], [1.444, 2.477, 21.945], [4.047, 8.579, 14.471], [1.448, 9.103, 23.422], [8.443, 3.854, 23.417], [-0.31, 3.883, 21.46], [3.274, 4.448, 19.454], [5.129, 6.697, 17.754], [10.138, 9.166, 19.312], [8.49, 8.015, 19.925], [6.693, 3.886, 21.465], [6.695, 1.363, 21.667], [8.446, 9.104, 23.43], [3.17, 3.473, 17.678], [4.983, 2.258, 15.997], [6.693, 5.143, 23.049], [6.946, 4.222, 19.252], [2.978, 9.234, 19.286], [8.1, 0.325, 16.249], [8.45, 1.046, 23.478], [1.419, 6.82, 17.89], [-0.212, 10.518, 17.668], [1.539, 2.714, 19.787], [3.298, 6.26, 18.488], [-0.311, 2.542, 17.902], [3.203, 9.136, 21.471], [1.304, 10.395, 19.636], [8.446, 7.731, 21.958], [4.484, 5.142, 16.246], [3.556, 1.573, 14.61], [2.452, 8.507, 17.547], [8.111, 8.205, 15.656], [8.449, 10.475, 19.375], [6.165, 3.998, 16.019], [2.942, 7.048, 14.563], [6.705, 0.812, 13.478], [2.679, 3.497, 14.976], [1.192, 6.378, 14.33], [10.152, 2.152, 12.437], [0.086, 0.347, 14.816], [8.36, 6.583, 16.783], [6.587, 9.361, 16.254], [5.212, 5.274, 19.509], [7.95, 10.231, 12.428], [6.672, 5.395, 17.465], [9.686, 9.397, 15.974], [0.766, 2.311, 14.864], [4.315, 8.496, 12.543]]}, "run_times": ["melt and quench of 2 cells with the learned potential PET-MAD, 64 runs (164 atoms): 3,988 to 5,623 s each on 4 vCPUs (AMD EPYC).", "r²SCAN relaxation, 127 runs (164 atoms): 100 to 1,087 s each on 16 vCPUs (AMD EPYC, Intel Xeon).", "HSE06 single point, 4 runs (164 atoms): 388 to 533 s each on 16 vCPUs (AMD EPYC)."]}